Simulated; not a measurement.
{"formula": "Ti8C5", "space_group": "R-3m", "property": "magnetic moments under pressure", "method": {"name": "r²SCAN, from cells of slightly less and more volume with the shape and atoms relaxed, at 0 K", "program": "dft", "known_error": "In our tests of r²SCAN on three strongly magnetic metals, the net moment's fall with pressure was within 12% of the measured one in two of them, but three times too small in YFe₂, and in 29 crystals whose d ln m/d ln V was 1 or more, another meta-GGA found no magnetic order in half, and typically differed by a factor of two in the rest."}, "notes": ["The remaining notes are on the crystal's structure and ground state.", "A crystal with this formula and space group has been made, but this one began from another, predicted structure, and needn't have the same arrangement of atoms."], "caution": "The crystal's structure or ground state is in some doubt; see the notes after the results.", "structure": {"cell": {"a": 3.084, "c": 58.222}, "sites": [["Ti", "6c", 0, 0, 0.0616], ["Ti", "6c", 0, 0, 0.1886], ["Ti", "6c", 0, 0, 0.3129], ["Ti", "6c", 0, 0, 0.4392], ["C", "3a", 0, 0, 0], ["C", "6c", 0, 0, 0.1253], ["C", "6c", 0, 0, 0.377]], "relaxed_in": "r²SCAN", "starting_structure": "a calculated one from the Materials Project"}, "values": {"log_moment_slope_with_log_volume": null, "hydrostatic_bulk_modulus_GPa": 159}, "ground_state": {"method": "r²SCAN", "program": "dft", "energy_above_hull_meV_per_atom": 53, "magnetic_order": "ferromagnetic", "kind_of_order_is_decided_in_this_method": false}, "notes_on_the_results": {"notes": ["With 2% less and more volume (steps of 0.02 in ln V), and the shape and atoms relaxed, in the same magnetic order, the pressure changes by +3.35 and −3.03 GPa, which is a bulk modulus of 159 GPa. Each 1% of volume changes a by 0.27% and c by 0.45%.", "The moments are too weak for a slope, at 0.040 μB per atom. From the squeezed cell to the stretched one, the integral of the spin density's size is 0.035, 0.040 and 0.044 μB per atom.", "The remaining notes are on the crystal's structure and ground state.", "Another structure of this formula, one from the Materials Project in space group R-3m too but with its atoms arranged differently, lies 32 meV per atom below the crystal.", "The magnetic order is undecided, since the lowest states are too close to rank with confidence. DFT often gives a metal weak moments that the real one lacks, so this one's may not be real."]}, "run_times": {"this_property": ["r²SCAN relaxation in a fixed cell, 5 runs (13 atoms, 512 k-points, spin-polarised): from 29 s (3 steps) to 45 s (4 steps) on 16 vCPUs (AMD EPYC), summing to 2.9 min."]}}